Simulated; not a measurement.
{"formula": "NiP3", "space_group": "Im-3", "property": "phonon-limited electrical resistivity", "method": {"name": "Harmonic phonons and their coupling to the electrons by linear response in r²SCAN, without spin–orbit coupling, and then the Boltzmann equation, whose result our own script scales to the converged plasma energy", "program": "dft", "known_error": "In our tests it gave 0.35 to 1.6 times the measured resistivities of 37 compounds, and typically 0.85 times."}, "notes": ["The mesh of phonons stands for a supercell 14 Å wide. The electrons' smearing of 0.4 eV, with which the phonons were calculated, can hide a weak charge-density wave. For the sums over the Fermi surface, the phonons and their coupling were interpolated onto a much denser mesh.", "The wire is a square one along an edge of the cubic cell, whose walls scatter every electron diffusely. Wires in other directions may differ: in our two tests on cubic metals, they gave up to 7% more in NiAl, and about twice as much in ReO₃.", "In our tests on 20 superconductors, λ in r²SCAN was typically 1.5 times the value inferred from experiment."], "caution": "Some of these results are doubtful; see the notes after them.", "structure": {"cell": {"a": 7.796}, "sites": [["Ni", "8c", 0.25, 0.25, 0.25], ["P", "24g", 0, 0.1425, 0.3558]], "relaxed_in": "r²SCAN", "starting_structure": "a measured one from the Crystallography Open Database"}, "values": {"resistivity_300K_microohm_cm": 66, "resistivity_rise_300K_percent_per_K": 0.45, "resistivity_77K_microohm_cm": 4.0, "resistivity_of_8nm_wire_along_best_of_three_axes_300K_microohm_cm": 87, "current_weighted_mean_free_path_300K_nm": 3.7, "drude_lifetime_300K_fs": 10, "electronic_thermal_conductivity_by_wiedemann_franz_300K_W_per_m_K": 11, "plasma_energy_eV": 2.7, "root_mean_square_fermi_speed_1e6_m_per_s": 0.29, "states_of_both_spins_at_fermi_level_per_eV_per_atom": 0.5, "electron_phonon_coupling_lambda": 0.57, "transport_electron_phonon_coupling": 0.56, "phonon_energy_below_which_half_of_the_transport_coupling_lies_meV": 39, "phonon_energy_below_which_half_of_the_resistivity_at_77K_lies_meV": 24}, "ground_state": {"method": "r²SCAN", "program": "dft", "energy_above_hull_meV_per_atom": 0, "magnetic_order": "none"}, "notes_on_the_results": {"notes": ["Those differ slightly, which adds to the error of any difference between the runs, and can by itself fail a check.", "In μΩ cm, the resistivity is 1207 times the transport coupling, λ_tr, over the square of the plasma energy in eV, times 0.83 for how fully 300 K excites the phonons, and times 0.87 for the rest: the current favours the states that scatter least, and the bands change within kT of the Fermi level. The rise with temperature and the value at 77 K are by Ziman's formula, which at 77 K lay 10 to 80% above the full Boltzmann equation in our tests.", "The mean free path isn't scaled to the converged plasma energy, and its convergence with the mesh for the Fermi surface wasn't checked. With an eighth of the points on the mesh for the Fermi surface, the resistivity comes out 2% lower, and the wire's differs by 2%. The density of states on the mesh for the Fermi surface is 8% above the converged one, so λ is probably about as much too high. The figure that is given for the states at the Fermi level is the converged one, and not the mesh's. There were 2 runs, in which the phonons' mesh, the k-points and the Fermi surface's mesh stood for supercells of the following widths. At 14, 27 and 81 Å, the Fermi surface wasn't well resolved, and λ was 0.47. The run at 14, 27 and 108 Å gave this result. The phonons' own mesh wasn't refined."]}, "run_times": {"this_property": ["r²SCAN single point, 2 runs (16 atoms): 5 s (32 k-points) and 23 s (8×8×8 k-mesh) on 4 vCPUs (Intel Xeon).", "r²SCAN relaxation (16 atoms, 6×6×6 k-mesh, 2 steps): 4 s on 16 vCPUs (AMD EPYC).", "r²SCAN DFPT electron–phonon coupling with its ground state, Boltzmann resistivity and Eliashberg equations (16 atoms, 4×4×4 k-mesh, 2×2×2 q-mesh, 12×12×12 fine k- and q-mesh): 53 min on 60 vCPUs (AMD EPYC).", "r²SCAN DFPT electron–phonon coupling with its ground state, Boltzmann resistivity and Eliashberg equations (16 atoms, 4×4×4 k-mesh, 2×2×2 q-mesh, 16×16×16 fine k- and q-mesh): 15 min on 60 vCPUs (AMD EPYC).", "Together these used 68 vCPU-hours."]}}